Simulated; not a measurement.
{"formula": "K4(CO3)2·3H2O", "space_group": "C2/c", "property": "refractive index and optical absorption", "method": {"name": "r²SCAN+rVV10 by independent particles, moved to HSE06's gap, without excitons, local fields, phonons or spin–orbit coupling", "program": "dft", "known_error": "In our tests on 54 crystals with direct gaps over 1.2 eV, it missed the refractive index measured below the gap by 3% on average, while Abbe numbers were about a quarter too high, and absorption near the edge was often only half the measured."}, "notes": ["The onsets share the error of HSE06's gap. In our tests on 19 crystals other than halides to which it gave over 6 eV, HSE06 missed the measured gap, mostly an edge of absorption, by 0.65 eV on average, and was usually too narrow.", "The remaining notes are on the crystal's structure and ground state.", "The gap in r²SCAN+rVV10 is typically 20 to 30% too narrow, by our tests."], "values": {"refractive_index_at_long_wavelengths": 1.52, "electronic_permittivity": 2.32, "refractive_index_at_589_nm": 1.53, "refractive_index_at_589_nm_by_polarisation": {"along b": 1.52, "at 21° from a": 1.53, "at 52° from c": 1.55}, "birefringence_at_long_wavelengths": 0.032, "birefringence_at_589_nm": 0.034, "abbe_number": 74, "onset_of_direct_absorption_at_1_per_μm_eV": 7.64, "onset_above_band_gap_eV": 1.46, "onset_of_direct_absorption_at_10_per_μm_eV": 8.22, "direct_absorption_at_589_nm_per_μm": 0, "efficiency_of_an_ideal_solar_cell_0.5_μm_thick_by_direct_absorption_percent": 0.0}, "measured": ["Measured: refractive index 1.482 (monoclinic, at 589 nm, middle principal value).", "Measured: refractive index 1.474 (at 589 nm, least principal value)."], "structure": {"cell": {"a": 11.743, "b": 13.552, "c": 7.032, "beta": 120.51}, "sites": [["K", "4e", 0, 0.1135, 0.25], ["K", "4e", 0, 0.8159, 0.25], ["K", "8f", 0.1448, 0.3506, 0.5434], ["H", "8f", 0.0689, 0.453, 0.8481], ["H", "8f", 0.1771, 0.0275, 0.6287], ["H", "8f", 0.2128, 0.0721, 0.0478], ["C", "8f", 0.1913, 0.3249, 0.1509], ["O", "4e", 0, 0.4998, 0.25], ["O", "8f", 0.1047, 0.2693, 0.1546], ["O", "8f", 0.1478, 0.041, 0.08], ["O", "8f", 0.1748, 0.3566, 0.9643], ["O", "8f", 0.2033, 0.1506, 0.6663]], "relaxed_in": "r²SCAN+rVV10", "starting_structure": "a measured one from the Crystallography Open Database"}, "ground_state": {"method": "r²SCAN+rVV10", "program": "dft", "energy_above_hull_meV_per_atom": 0, "magnetic_order": "none"}, "notes_on_the_results": {"notes": ["Every transition is moved up by 1.31 eV, which makes the least direct gap 6.26 eV, as in HSE06. The band gap in HSE06 is 6.17 eV, and without phonons nothing is absorbed between the two.", "The transition across r²SCAN+rVV10's least direct gap, at Γ, is forbidden or nearly so: its Kane energy 2|p|²/m is under 0.01 eV. The first transition at that point whose mean Kane energy is 1 eV or more lies 1.68 eV higher.", "Direct absorption that is under 1 per μm, but can still matter in a thick piece, begins at the least direct gap of 6.26 eV.", "Some polarisation reaches 1 per μm at 7.57 eV, and at 7.74 eV all of them do, a spread of 0.17 eV. The first polarisation lies nearly perpendicular to the bc plane and the last along b, 90° apart.", "Up to 13 eV, the mean ε₂, smoothed, has peaks of 4.1 at 9.1 eV and 1.8 at 11.6 eV."]}, "run_times": {"this_property": ["HSE06 single point with band energies (42 atoms, 12 k-points, bands at 3 k-points): 29 s on 16 vCPUs (AMD EPYC).", "r²SCAN+rVV10 single point with independent-particle optics, 2 runs (42 atoms, 36 k-points): 27 s (1 k-point for the optics, 73 empty bands) and 3.4 min (111 empty bands) on 16 vCPUs (AMD EPYC).", "Together these used 69 vCPU-minutes."]}}